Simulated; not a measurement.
{"material": "Au(001) on YF₃(001) (β-YF₃ structure)", "family": "metal films on oxides and halides", "design": {"metal": "Au(001)", "substrate": "YF3(001)"}, "interface": "Au(001) on YF₃(001) (β-YF₃ structure)", "metal_structure": "fcc", "model": "A clean film on a clean face, at 0 K. It is strained to a common cell with at least six of its atoms to a layer, and never to a smaller one or a multiple of that, even where the two lattices match, so it usually meets the face at many different sites. The work of adhesion is the work to part them, or twice the metal's surface energy if that is less. The contact angle follows from it by the Young–Dupré equation.", "method": "r²SCAN+rVV10 with PAW at 450 eV, in the DFT code. The learned potential PET-MAD searched for the face's reconstruction and the film's placing, and DFT relaxed the lowest that it found, with the ceramic's lower half held and the film's outer layers rigid. There is no dipole correction. Each material's crystal and surface energy, and an insulator's band edges, were calculated once beforehand, and aren't among this design's timed runs.", "check_against_measurements": {"summary": "The work of adhesion was compared with published wetting, mostly read at second hand (Harding 1970, Ogino 1973, Li 1992, Gladkikh 2015, and others). Nearly all is of liquid drops, whose works were divided by 0.78, the median ratio of the liquids' measured tensions to the calculated surface energies. On 46 pairs, changes were 0.73 J/m² off, against 0.84 for predicting none, but changes of substrate alone were no better than predicting none, and Fe, Co and Ni on silica came out about 1 J/m² too low. So the least change is supported only for a change of metal. A single contact angle, fitted to all pairs, does better, at 0.60. Pairs that reacted in the laboratory were left out, though some are allowed here, such as Ti on MgO. The angle was not scored, and the height and the barrier are unchecked. Three pairs that were found later, on Y₂O₃ and BaTiO₃, were missed by 0.4 to 0.6 J/m², and leave those figures nearly as they are. Only 16 of the listed crystals were compared, so the rest are unchecked, as are films of Sb, Bi and compounds.", "properties": {"work of adhesion": {"bar": "missed, with an error in a change of 0.73 J/m² where at most 0.45 was allowed, and 73% of signs right where 80% were needed", "least_change_taken_as_resolved": "0.8 J/m²"}}, "failed": {"a work of adhesion's change between two substrates": "an error in a change of 0.68 J/m², against a bar of 0.45 and 0.60 for predicting no change"}}, "warnings": ["To fit the cell, the film is strained by over 7% in one direction, far more than a thick film would hold. The work to part is that strained film's, while the metal's surface energy, which sets the contact angle and caps the work of adhesion, is the unstrained one."], "work_of_adhesion_J_per_m2": 0.57, "work_to_part_J_per_m2": 0.57, "work_to_part_before_sides_relax_J_per_m2": 0.63, "work_to_part_by_PET_MAD_J_per_m2": 0.31, "given_back_as_sides_relax_J_per_m2": {"film": 0.01, "ceramic": 0.05}, "contact_angle_degrees": 126, "metal_surface_energy_J_per_m2": 1.39, "ceramic_surface_energy_mean_of_both_faces_J_per_m2": 1.05, "first_layer_above_highest_ceramic_atom_angstrom": 2.29, "first_layer_to_nearest_ceramic_atom": {"Au–F": {"least_angstrom": 2.57, "mean_angstrom": 3.04, "film_atoms": 10, "film_atoms_near_the_least": 4, "near_means_within_angstrom": 0.35}, "Au–Y": {"least_angstrom": 3.07, "mean_angstrom": 3.67, "film_atoms": 10, "film_atoms_near_the_least": 2, "near_means_within_angstrom": 0.35}}, "in_the_top_angstrom_of_a_cell_of_the_bare_face": "3 F and 1 Y", "area_angstrom2": 87.0, "film_principal_strains": [0.0976, -0.0566], "angle_as_laid_between_film_shortest_in_plane_bond_and_face_shortest_repeat_degrees": 0.0, "k_mesh": [4, 2, 1], "electron_barrier_with_HSE06_edges_eV": 5.22, "ceramic_HSE06_gap_on_its_mesh_eV": 10.32, "barrier_range_over_the_middle_atoms_eV": 1.2, "barrier_definition": "The bulk's HSE06 conduction edge, lined up on the electrostatic potential at the slab's middle atoms, less the slab's r²SCAN+rVV10 Fermi level. The range is the span of those atoms' line-ups. That span is between single sites of a thin, relaxed slab, and isn't the mean's error. In 173 test designs the innermost atoms alone moved the mean by at most about 0.25 eV.", "bulk_HSE06_and_r2SCAN_edges_seconds_on_16_CPUs": 31, "crystals": ["YF₃ is indexed in Pnma, with a = 6.364 Å, b = 6.838 Å, c = 4.347 Å, as DFT relaxed it. It started from the Crystallography Open Database's entry 4124705, which PET-MAD relaxed first."], "structure_relaxed_by_PET_MAD": {"cell_angstrom": [[6.364, 0.0, 0.0], [0.0, 13.677, 0.0], [0.0, 0.0, 27.613]], "elements": ["F", "F", "F", "F", "F", "F", "Y", "Y", "Y", "Y", "F", "F", "F", "F", "F", "F", "F", "F", "F", "F", "F", "F", "Y", "Y", "Y", "Y", "F", "F", "F", "F", "F", "F", "F", "F", "F", "F", "F", "F", "Y", "Y", "Y", "Y", "F", "F", "F", "F", "F", "F", "F", "F", "F", "F", "F", "F", "Y", "Y", "Y", "Y", "F", "F", "F", "F", "F", "F", "Au", "Au", "Au", "Au", "Au", "Au", "Au", "Au", "Au", "Au", "Au", "Au", "Au", "Au", "Au", "Au", "Au", "Au", "Au", "Au", "Au", "Au", "Au", "Au", "Au", "Au", "Au", "Au", "Au", "Au", "Au", "Au", "Au", "Au", "Au", "Au", "Au", "Au", "Au", "Au"], "positions_angstrom": [[2.521, 3.184, 5.501], [2.521, 10.023, 5.501], [2.522, 0.232, 5.5], [2.522, 7.071, 5.5], [0.271, 5.128, 6.167], [0.271, 11.967, 6.167], [3.981, 1.709, 6.3], [3.981, 8.547, 6.3], [2.376, 5.128, 6.665], [2.376, 11.966, 6.665], [6.081, 1.709, 6.825], [6.081, 8.548, 6.825], [4.338, 3.858, 6.897], [4.338, 10.697, 6.897], [4.338, 6.398, 6.897], [4.338, 13.237, 6.897], [1.156, 3.779, 8.04], [1.156, 10.618, 8.04], [1.156, 6.478, 8.039], [1.156, 13.316, 8.039], [3.018, 1.71, 8.199], [3.018, 8.548, 8.199], [5.627, 5.129, 8.245], [5.627, 11.967, 8.245], [0.832, 1.71, 8.853], [0.832, 8.548, 8.853], [3.321, 5.129, 8.955], [3.321, 11.967, 8.955], [5.308, 2.987, 9.094], [5.308, 9.826, 9.094], [5.308, 0.432, 9.094], [5.308, 7.271, 9.094], [2.148, 2.992, 10.271], [2.146, 9.832, 10.274], [2.146, 0.424, 10.271], [2.151, 7.265, 10.269], [0.245, 5.128, 10.415], [0.241, 11.966, 10.418], [4.003, 1.705, 10.534], [4.004, 8.552, 10.534], [2.463, 5.129, 11.108], [2.451, 11.967, 11.115], [6.215, 1.712, 11.167], [6.216, 8.545, 11.172], [4.352, 3.808, 11.283], [4.345, 10.652, 11.294], [4.354, 6.45, 11.284], [4.347, 13.281, 11.29], [1.187, 3.861, 12.529], [1.173, 10.697, 12.536], [1.184, 6.397, 12.525], [1.172, 13.235, 12.533], [2.942, 1.708, 12.537], [2.944, 8.545, 12.539], [5.596, 5.126, 12.626], [5.583, 11.969, 12.653], [0.85, 1.712, 13.107], [0.854, 8.544, 13.113], [3.506, 5.129, 13.232], [3.492, 11.969, 13.253], [5.586, 3.151, 13.758], [5.559, 9.949, 13.732], [5.561, 0.309, 13.73], [5.589, 7.104, 13.761], [8.023, 22.991, 15.998], [7.998, 20.264, 15.979], [7.996, 17.517, 15.982], [8.032, 14.786, 16.006], [7.939, 25.728, 15.977], [10.953, 22.996, 16.06], [10.938, 20.254, 16.067], [10.963, 17.519, 16.075], [10.972, 14.777, 16.067], [11.075, 25.724, 16.11], [9.487, 24.366, 18.079], [9.5, 21.627, 18.094], [9.485, 18.887, 18.072], [9.504, 16.148, 18.094], [9.49, 13.408, 18.082], [6.351, 24.344, 17.985], [6.325, 21.615, 17.955], [6.34, 18.889, 17.943], [6.333, 16.159, 17.964], [6.353, 13.426, 17.988], [7.929, 22.992, 20.062], [7.929, 20.257, 20.062], [7.929, 17.522, 20.062], [7.929, 14.786, 20.062], [7.929, 25.728, 20.062], [11.111, 22.992, 20.062], [11.111, 20.257, 20.062], [11.111, 17.522, 20.062], [11.111, 14.786, 20.062], [11.111, 25.728, 20.062], [9.52, 24.36, 22.113], [9.52, 21.625, 22.113], [9.52, 18.889, 22.113], [9.52, 16.154, 22.113], [9.52, 13.418, 22.113], [6.338, 24.36, 22.113], [6.338, 21.625, 22.113], [6.338, 18.889, 22.113], [6.338, 16.154, 22.113], [6.338, 13.418, 22.113]]}, "structure_relaxed_by_DFT": {"cell_angstrom": [[6.364, 0.0, 0.0], [0.0, 13.677, 0.0], [0.0, 0.0, 27.613]], "elements": ["F", "F", "F", "F", "F", "F", "Y", "Y", "Y", "Y", "F", "F", "F", "F", "F", "F", "F", "F", "F", "F", "F", "F", "Y", "Y", "Y", "Y", "F", "F", "F", "F", "F", "F", "F", "F", "F", "F", "F", "F", "Y", "Y", "Y", "Y", "F", "F", "F", "F", "F", "F", "F", "F", "F", "F", "F", "F", "Y", "Y", "Y", "Y", "F", "F", "F", "F", "F", "F", "Au", "Au", "Au", "Au", "Au", "Au", "Au", "Au", "Au", "Au", "Au", "Au", "Au", "Au", "Au", "Au", "Au", "Au", "Au", "Au", "Au", "Au", "Au", "Au", "Au", "Au", "Au", "Au", "Au", "Au", "Au", "Au", "Au", "Au", "Au", "Au", "Au", "Au", "Au", "Au"], "positions_angstrom": [[2.521, 3.184, 5.501], [2.521, 10.023, 5.501], [2.522, 0.232, 5.5], [2.522, 7.071, 5.5], [0.271, 5.128, 6.167], [0.271, 11.967, 6.167], [3.981, 1.709, 6.3], [3.981, 8.547, 6.3], [2.376, 5.128, 6.665], [2.376, 11.966, 6.665], [6.081, 1.709, 6.825], [6.081, 8.548, 6.825], [4.338, 3.858, 6.897], [4.338, 10.697, 6.897], [4.338, 6.398, 6.897], [4.338, 13.237, 6.897], [1.156, 3.779, 8.04], [1.156, 10.618, 8.04], [1.156, 6.478, 8.039], [1.156, 13.316, 8.039], [3.018, 1.71, 8.199], [3.018, 8.548, 8.199], [5.627, 5.129, 8.245], [5.627, 11.967, 8.245], [0.832, 1.71, 8.853], [0.832, 8.548, 8.853], [3.321, 5.129, 8.955], [3.321, 11.967, 8.955], [5.308, 2.987, 9.094], [5.308, 9.826, 9.094], [5.308, 0.432, 9.094], [5.308, 7.271, 9.094], [2.149, 2.993, 10.26], [2.145, 9.833, 10.264], [2.144, 0.425, 10.263], [2.149, 7.265, 10.26], [0.244, 5.129, 10.406], [0.24, 11.968, 10.409], [4.007, 1.706, 10.523], [4.007, 8.552, 10.524], [2.476, 5.129, 11.106], [2.463, 11.967, 11.112], [6.22, 1.712, 11.157], [6.221, 8.546, 11.16], [4.358, 3.806, 11.271], [4.351, 10.651, 11.279], [4.358, 6.453, 11.272], [4.351, 13.284, 11.277], [1.204, 3.863, 12.51], [1.187, 10.701, 12.518], [1.203, 6.397, 12.51], [1.189, 13.233, 12.519], [2.958, 1.71, 12.514], [2.958, 8.549, 12.515], [5.608, 5.128, 12.609], [5.592, 11.969, 12.637], [0.867, 1.713, 13.099], [0.868, 8.546, 13.102], [3.516, 5.129, 13.206], [3.501, 11.968, 13.226], [5.601, 3.162, 13.724], [5.573, 9.954, 13.702], [5.573, 0.307, 13.699], [5.6, 7.097, 13.725], [7.994, 22.973, 16.003], [7.984, 20.257, 15.993], [7.98, 17.51, 15.994], [7.996, 14.789, 16.009], [7.932, 25.72, 15.992], [10.939, 22.993, 16.009], [10.94, 20.25, 16.018], [10.948, 17.514, 16.021], [10.945, 14.772, 16.014], [11.017, 25.72, 16.065], [9.485, 24.36, 18.02], [9.51, 21.622, 18.03], [9.498, 18.884, 18.016], [9.508, 16.146, 18.03], [9.486, 13.407, 18.022], [6.315, 24.345, 17.919], [6.292, 21.616, 17.909], [6.307, 18.885, 17.886], [6.294, 16.151, 17.91], [6.315, 13.421, 17.922], [7.917, 22.99, 19.946], [7.917, 20.255, 19.946], [7.917, 17.519, 19.946], [7.917, 14.784, 19.946], [7.917, 25.725, 19.946], [11.099, 22.99, 19.946], [11.099, 20.255, 19.946], [11.099, 17.519, 19.946], [11.099, 14.784, 19.946], [11.099, 25.725, 19.946], [9.508, 24.358, 21.996], [9.508, 21.622, 21.996], [9.508, 18.887, 21.996], [9.508, 16.152, 21.996], [9.508, 13.416, 21.996], [6.326, 24.358, 21.996], [6.326, 21.622, 21.996], [6.326, 18.887, 21.996], [6.326, 16.152, 21.996], [6.326, 13.416, 21.996]]}, "run_times": ["search of a film's placings with PET-MAD (104 atoms): 59 s on 16 vCPUs (AMD EPYC).", "r²SCAN+rVV10 relaxation of a slab, 5 runs (40 to 104 atoms): 31 to 261 s each on 16 vCPUs (AMD EPYC).", "r²SCAN+rVV10 levels of a slab (104 atoms): 56 s on 16 vCPUs (AMD EPYC)."]}